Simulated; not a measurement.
{"formula": "Mn2Al3Si2", "space_group": "Cm", "property": "altermagnetism and spin splitting", "method": {"name": "r²SCAN", "program": "dft", "known_error": "Its classing of a given order agreed with a second analysis for all 137 antiferromagnets in our tests, so it is as sure as the calculated order and structure."}, "caution": "The crystal's structure or ground state is in some doubt; see the notes after the results.", "structure": {"cell": {"a": 8.225, "b": 3.015, "c": 8.224, "beta": 115.28}, "sites": [["Mn", "2a", 0, 0, 0], ["Mn", "2a", 0.2867, 0, 0.3581], ["Al", "2a", 0.0542, 0, 0.501], ["Al", "2a", 0.2314, 0, 0.8737], ["Al", "2a", 0.4214, 0, 0.7005], ["Si", "2a", 0.5326, 0, 0.2431], ["Si", "2a", 0.7586, 0, 0.127]], "relaxed_in": "r²SCAN", "starting_structure": "a calculated one from the Alexandria database"}, "values": {"is_altermagnet": false, "largest_spin_moment_within_a_sphere_μB": 0.92}, "ground_state": {"method": "r²SCAN", "program": "dft", "energy_above_hull_meV_per_atom": 130, "magnetic_order": "antiferromagnetic"}, "notes_on_the_results": {"notes": ["In the calculated order, spins are opposed in all of the Mn1–Mn2 pairs at 2.88 Å and in all of the Mn1–Mn1 pairs at 3.02 Å. An element's sites are numbered as they come in the structure. The real crystal's pattern can be another.", "It isn't an altermagnet, since a translation takes one spin's atoms to the other's, which makes the two spins' bands the same at every k-point. None of the orders that were searched is one.", "The remaining notes are on the crystal's structure and ground state.", "DFT often gives a metal weak moments that the real one lacks, so this one's may not be real."]}}